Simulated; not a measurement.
{"formula": "CeB4", "space_group": "P4/mbm", "property": "relaxed structure and ground state", "method": {"name": "LAK", "program": "VASP 6.6.1", "in_general": "The crystal is relaxed with density functional theory in VASP, a plane-wave PAW code, using LAK, a meta-GGA functional, with spin. DFT starts from a learned potential's guess (PET-MAD or PET-OMat) where that lies near the starting structure, and from the starting structure too where the guess goes far. A few collinear magnetic orders are tried wherever a moment survives, and the relaxation keeps the starting symmetry unless such an order lowers it. All this is at 0 K, for perfectly ordered crystals, without zero-point energy, spin–orbit coupling, a Hubbard U or long-range dispersion forces. VASP gives the energies, forces and stresses, and our own optimiser moves the atoms and the cell, with the stress corrected for the finite cutoff."}, "notes": ["Ce's 4f electrons are in the valence. Functionals often place such levels poorly, and we haven't tested LAK on them."], "structure": {"cell": {"a": 7.235, "c": 4.117}, "sites": [["Ce", "4g", 0.1856, 0.6856, 0], ["B", "4e", 0, 0, 0.2028], ["B", "4h", 0.4113, 0.9113, 0.5], ["B", "8j", 0.0386, 0.1746, 0.5]], "relaxed_in": "LAK", "starting_structure": "a measured one from the Crystallography Open Database", "before_relaxation": {"space_group": "P4/mbm", "cell": {"a": 7.203, "c": 4.101}, "sites": [["Ce", "4g", 0.1855, 0.6855, 0], ["B", "4e", 0, 0, 0.202], ["B", "4h", 0.412, 0.912, 0.5], ["B", "8j", 0.0388, 0.1745, 0.5]]}}, "values": {"volume_Å3_per_atom": 10.78, "density_g_per_cm3": 5.65, "formation_energy_eV_per_atom": -0.623, "band_gap_eV": 0.0, "magnetic_order": "antiferromagnetic", "net_spin_moment_μB_per_formula_unit": 0.0, "largest_atomic_spin_moment_μB": 0.63}, "measured": ["Measured at an unlisted temperature: a = 7.203 Å and c = 4.101 Å (Zeitschrift für Naturforschung B 62, 896, 2007; COD 7209492). The relaxed volume is 1.3% larger. In the measured cell, the relaxed fractional coordinates put every atom within 0.01 Å of its measured place."], "notes_on_the_results": {"notes": ["Relaxed CeB₄: space group P4/mbm, 20 atoms in the primitive cell, 10.78 Å³ per atom, 5.65 g/cm³", "Neighbours: Ce has 18 B at 2.77 to 3.09 Å and 5 Ce (4 at 3.74 and 1 at 3.80 Å). B1 has 5 B (1 at 1.67 and 4 at 1.78 Å) and 4 Ce at 2.77 Å. B2 has 3 B (2 at 1.75 and 1 at 1.82 Å) and 6 Ce (4 at 2.94 and 2 at 3.09 Å). B3 has 5 B (1 at 1.75, 2 at 1.78 and 2 at 1.83 Å) and 4 Ce (2 at 2.81 and 2 at 2.87 Å).", "Formation energy: −0.623 eV per atom, from fcc Ce (space group Fm-3m, antiferromagnetic in LAK) and α-rhombohedral B (space group R-3m).", "Magnetism: antiferromagnetic, with no net moment. Spins are opposed in half of the Ce–Ce pairs at 3.74 Å and in all at 3.80 Å. The moments within atomic spheres, whose radii are about 0.4 of each atom's shortest bond and so grow with it, are Ce ±0.63 μB.", "This is the lowest state found from 12 collinear starts. On the structure relaxed from parallel spins, rougher runs with fewer k-points give the states these energies in meV per Ce, by the share of Ce–Ce pairs that are opposed: this order (3/5 at 3.75 Å and all at 4.13 Å), −46; 2/5 at 3.75 Å and none at 4.13 Å, −41; 2/5 at 3.75 Å and all at 4.13 Å, −19.7; 4/5 at 3.75 Å and all at 4.13 Å, −19.5; parallel, 0. With each relaxed and with the full k-points, this state lies 18.6 meV per Ce below parallel spins. The list leaves out further states, from −18.1 up.", "Band gap (LAK): none, so it is a metal. The density of states at the Fermi level, averaged over about 0.1 eV, is 0.36 per eV per atom."]}, "run_times": {"this_calculation": ["VASP, LAK single point, 10 runs (light settings): from 2.6 min (20 atoms, 108 k-points) to 1.9 h (40 atoms, 54 k-points, spin-polarised) on 4 vCPUs (AMD EPYC), summing to 8.8 h.", "VASP, LAK single point, 8 runs (spin-polarised): from 45 min (20 atoms, 216 k-points) to 3.6 h (40 atoms, 5×5×5 k-mesh) on 16 vCPUs, summing to 16 h.", "The learned potential PET-OMat, finite-difference Hessian to precondition DFT's relaxation, 3 runs: from 8 s (20 atoms) to 11 s (40 atoms) on 4 vCPUs, summing to 28 s.", "VASP, LAK relaxation, 2 runs (20 atoms, spin-polarised): 31 min (90 k-points, 5 steps) and 1.9 h (216 k-points, 4 steps) on 16 vCPUs (AMD EPYC).", "VASP, LAK relaxation, 2 runs (40 atoms, 5×5×5 k-mesh, spin-polarised, 4 steps): 80 min to 2.6 h each on 32 vCPUs.", "VASP, LAK single point with band energies (40 atoms, 5×5×5 k-mesh, bands at 42 k-points, spin-polarised): 3.6 h on 32 vCPUs (AMD EPYC).", "Together these used 566 vCPU-hours."]}}